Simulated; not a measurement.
{"formula": "In15SnBi4", "space_group": "P4/mmm", "property": "orbital make-up of the electronic states", "method": {"name": "r²SCAN+rVV10, with Löwdin's projections of the states", "program": "our DFT code", "known_error": "In our tests on 61 crystals, our DFT code and VASP agreed within 0.05 eV on a centre and 1 point on a share nine times in ten, but another choice of orbitals often changes a share by 10 to 60% of itself, and typically moves a centre by 0.1 eV, or by 0.3 for an early metal's d and 0.7 for a metal's p."}, "notes": ["Our DFT code projects the states on free atoms' orbitals, made orthogonal by Löwdin's method, and our own script averages over energy, so counts and shares are approximate.", "A shell's centre is the mean energy of the middle 80% of its filled states, over all its element's atoms, and its marks are the means around their 10% and 90% points. Its count includes its share of the bonds, so a formally empty shell has one too.", "Energies are from the Fermi level, and states are counted down to −17 eV. A shell may have gaps between its marks, so its centre is a mean and needn't be a level. Weight in a distant band can pull a mark far out, and the centre too.", "Densities of states are of both spins, and are converged to about 5%, except beside narrow peaks and in dips. Those at the Fermi level are averaged over about 0.1 eV, so beside a steep edge they take in its tail.", "The rest of the states lies in shells that aren't named, such as most elements' outer s, or in no orbital, as between the atoms.", "These states are calculated without spin–orbit coupling, which would split Bi 6p, In 5p and Sn 5p."], "values": {"filled_shells": {"In 5s": {"electrons_per_atom": 1.4, "centre_eV": -4.42, "lower_mark_eV": -7.8, "upper_mark_eV": -0.9}, "In 5p": {"electrons_per_atom": 1.6, "centre_eV": -3.74, "lower_mark_eV": null, "upper_mark_eV": -0.7}, "Sn 5s": {"electrons_per_atom": 1.6, "centre_eV": -6.5, "lower_mark_eV": -9.3, "upper_mark_eV": -2.1}, "Sn 5p": {"electrons_per_atom": 2.3, "centre_eV": -3.04, "lower_mark_eV": -7.1, "upper_mark_eV": -0.4}, "Bi 6s": {"electrons_per_atom": 1.8, "centre_eV": -10.58, "lower_mark_eV": -11.9, "upper_mark_eV": -4.4}, "Bi 6p": {"electrons_per_atom": 3.0, "centre_eV": -2.84, "lower_mark_eV": -6.7, "upper_mark_eV": -0.5}}, "states_at_the_fermi_level_per_eV_per_atom": 0.43, "mean_states_per_eV_per_atom_in_ranges_from_the_fermi_level": {"−1.5 to 0 eV": 0.48, "−0.3 to 0 eV": 0.48, "0 to 0.3 eV": 0.44, "0 to 1.5 eV": 0.47}, "shares_at_the_fermi_level_percent": {"In 5p": 45, "In 5s": 23, "Bi 6p": 21, "Sn 5p": 6, "Bi 6s": 2, "Sn 5s": 1, "the rest": 3}, "states_at_the_fermi_level_per_eV_per_atom_of_its_element": {"In 5s": 0.13, "In 5p": 0.26, "Sn 5s": 0.061, "Sn 5p": 0.53, "Bi 6s": 0.036, "Bi 6p": 0.45}}, "structure": {"cell": {"a": 5.031, "c": 21.545}, "sites": [["In", "1a", 0, 0, 0], ["In", "2e", 0, 0.5, 0.5], ["In", "2g", 0, 0, 0.1983], ["In", "2g", 0, 0, 0.3993], ["In", "4i", 0, 0.5, 0.0959], ["In", "4i", 0, 0.5, 0.2978], ["Sn", "1c", 0.5, 0.5, 0], ["Bi", "2h", 0.5, 0.5, 0.1952], ["Bi", "2h", 0.5, 0.5, 0.3984]], "relaxed_in": "r²SCAN+rVV10", "starting_structure": "a calculated one from the Alexandria database"}, "ground_state": {"method": "r²SCAN+rVV10", "program": "our DFT code", "energy_above_hull_meV_per_atom": 54, "magnetic_order": "none"}, "notes_on_the_results": {"notes": ["Part of In 5p lies far down, among the s bands, which pull its lower mark down to −9.5 eV, so that isn't given as a value.", "Within 1.5 eV of the Fermi level the density of states, per eV and atom and averaged over about 0.1 eV, is highest (0.53) at +0.90 eV. Within 1.5 eV of the Fermi level it is lowest (0.40) at +0.05 eV."]}, "run_times": {"this_property": ["Our DFT code, r²SCAN+rVV10 single point with density of states (20 atoms, 147 k-points, 507-point k-mesh for the density of states): 98 s on 16 vCPUs (Intel Xeon)."]}}